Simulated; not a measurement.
{"formula": "CdSnAs2", "space_group": "I-42d", "property": "the elastic constants, and the bulk, shear and Young's moduli", "method": {"name": "small strains, starting from the crystal as relaxed in optB86b-vdW", "program": "VASP 6.6.1", "run_in": "optB86b-vdW", "as_run": ["VASP strained the relaxed crystal, in optB86b-vdW."], "in_general": "The cell is strained slightly along each independent direction, its atoms are relaxed, and the elastic constants are read from the stresses, in the ground state's own method and magnetic order. The moduli are Hill's means for a dense polycrystal at 0 K. They say how a perfect crystal gives at first, and nothing of when it yields or breaks. Our DFT code, VASP or ABINIT gives the forces and stresses, and our own scripts fit the constants to them. Outside our DFT code they also relax the atoms, and they correct VASP's stress for its cutoff."}, "notes": ["VASP strained the relaxed crystal, in optB86b-vdW."], "structure": {"cell": {"a": 6.155, "c": 12.07}, "sites": [["Cd", "4a", 0, 0, 0], ["Sn", "4b", 0, 0, 0.5], ["As", "8d", 0.2518, 0.25, 0.125]], "relaxed_in": "optB86b-vdW", "starting_structure": "a calculated one from the Materials Project"}, "values": {"bulk_modulus_in_GPa": 51, "shear_modulus_in_GPa": 23, "Young's_modulus_in_GPa": 59}, "notes_on_the_results": {"notes": ["Elastic constants in GPa (atoms relaxed under strains of about 1%, x along a and y in the plane of a and b): C₁₁ = 70.7, C₁₂ = 41.7, C₁₃ = 41.8, C₃₃ = 68.9, C₄₄ = 31.0, C₆₆ = 30.5.", "A polycrystal, by Hill's mean: bulk modulus 51.2 GPa, shear modulus 22.6 GPa, Young's modulus 59.0 GPa, Poisson's ratio 0.31."]}, "run_times": {"this_calculation": ["The learned potential PET-OMat, finite-difference Hessian to precondition DFT's relaxation, 4 runs (8 atoms): 8 to 9 s each on 4 vCPUs (AMD EPYC), summing to 35 s.", "VASP, optB86b-vdW relaxation in a fixed cell for the elastic constants, 4 runs (8 atoms, 11×11×11 k-mesh): from 10 min (2 steps) to 50 min (3 steps) on 16 vCPUs, summing to 1.8 h.", "Together these used 29 vCPU-hours."]}}